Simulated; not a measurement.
{"series": "Capture at the levels of Sn_Zr in monoclinic ZrO₂", "what_changes": "the charge", "about": "These values are gathered from the members' own records, and the series may have further members that aren't given here. A pair of members is compared in the methods that have both. The methods disagree on it if two put it in opposite orders, each by more than any stated margin, and it's otherwise too close to tell if one is within that margin. Signs are counted likewise. A percentage is null where the mean size is within the margin. Agreement between methods doesn't show that they're right.", "quantities": [{"quantity": "the level above the valence band, in eV", "methods_and_checks": ["DFT, in supercells of 120 to 224 sites, with the screened hybrid HSE06, r²SCAN with 1/ε∞ of exact exchange (DD-r²SCAN), the middle-range hybrid HISS and plain r²SCAN. Each has its own band edges and its own curves, along the line between the two charges' minima. A small v is a vacancy. HSE06's levels passed their lab check, missing 55 measured ones, mostly in Si, Ge and GaN, by 0.13 eV on average (10% of the gap), while HISS's and r²SCAN's failed it. HSE06's differences within a host missed by 0.14 eV, nearly their own mean size, its only three in oxides were about 0.4 eV too shallow, and no gate oxide or silicon nitride was checked."], "members": [{"member": "(+1/0)", "note": "Its own record has further notes.", "HSE06": 0.28, "DD-r²SCAN": 0.69, "HISS": 0.78}, {"member": "(0/-1)", "note": "-1 is never the stable charge.", "HSE06": 4.63, "DD-r²SCAN": 5.16, "HISS": 5.42, "r²SCAN": 3.9}, {"member": "(-1/-2)", "note": "-1 is never the stable charge.", "HSE06": 4.11, "DD-r²SCAN": 4.61, "HISS": 4.81, "r²SCAN": 3.49}], "agreement": {"margin": 0.03, "all methods": {"on_each_member's_sign": {"agree": 3, "disagree": 0}, "on_each_pair's_order": {"agree": 3, "disagree": 0}}, "DD-r²SCAN against HSE06": {"on_each_member's_sign": {"agree": 3, "disagree": 0}, "on_each_pair's_order": {"agree": 3, "disagree": 0}, "mean_difference": 0.48, "mean_absolute_difference_as_percent_of_the_mean_size": 16.0, "mean_absolute_difference_in_changes_between_members_as_percent_of_their_mean_size": 2.8}, "HISS against HSE06": {"on_each_member's_sign": {"agree": 3, "disagree": 0}, "on_each_pair's_order": {"agree": 3, "disagree": 0}, "mean_difference": 0.663, "mean_absolute_difference_as_percent_of_the_mean_size": 22.1, "mean_absolute_difference_in_changes_between_members_as_percent_of_their_mean_size": 6.7}, "r²SCAN against HSE06": {"on_each_member's_sign": {"disagree": 0}, "on_each_pair's_order": {"disagree": 0}, "mean_difference": -0.675, "mean_absolute_difference_as_percent_of_the_mean_size": 15.4, "mean_absolute_difference_in_changes_between_members_as_percent_of_their_mean_size": 21.2}}}, {"quantity": "the mean of the two charges' relaxation energies, in eV", "methods_and_checks": ["DFT, in supercells of 120 to 224 sites, with the screened hybrid HSE06, r²SCAN with 1/ε∞ of exact exchange (DD-r²SCAN), the middle-range hybrid HISS and plain r²SCAN. Each has its own band edges and its own curves, along the line between the two charges' minima. A small v is a vacancy. These missed their lab check: 20 in HSE06, mostly in GaN, were too large by 0.17 eV on average (53% of their mean), as an offset and not a factor, though changes within a host were good to 28%."], "members": [{"member": "(+1/0)", "note": "Its own record has further notes. HSE06's, DD-r²SCAN's and HISS's rest on an extended curve.", "HSE06": 1.1, "DD-r²SCAN": 1.24, "HISS": 1.37}, {"member": "(0/-1)", "note": "-1 is never the stable charge. HSE06's, DD-r²SCAN's, HISS's and r²SCAN's rest on an extended curve.", "HSE06": 1.11, "DD-r²SCAN": 1.15, "HISS": 1.3, "r²SCAN": 0.9}, {"member": "(-1/-2)", "note": "-1 is never the stable charge.", "HSE06": 1.08, "DD-r²SCAN": 1.13, "HISS": 1.21, "r²SCAN": 0.95}], "agreement": {"margin": 0.03, "all methods": {"on_each_member's_sign": {"agree": 3, "disagree": 0}, "on_each_pair's_order": {"agree": 0}}, "DD-r²SCAN against HSE06": {"on_each_member's_sign": {"agree": 3, "disagree": 0}, "on_each_pair's_order": {"agree": 0, "disagree": 0, "too_close_to_tell": 3}, "mean_difference": 0.0767, "mean_absolute_difference_as_percent_of_the_mean_size": 7.0, "mean_absolute_difference_in_changes_between_members_as_percent_of_their_mean_size": null}, "HISS against HSE06": {"on_each_member's_sign": {"agree": 3, "disagree": 0}, "on_each_pair's_order": {"agree": 0, "disagree": 0, "too_close_to_tell": 3}, "mean_difference": 0.197, "mean_absolute_difference_as_percent_of_the_mean_size": 17.9, "mean_absolute_difference_in_changes_between_members_as_percent_of_their_mean_size": null}, "r²SCAN against HSE06": {"on_each_member's_sign": {"disagree": 0}, "on_each_pair's_order": {"agree": 0, "disagree": 0}, "mean_difference": -0.17, "mean_absolute_difference_as_percent_of_the_mean_size": 15.5, "mean_absolute_difference_in_changes_between_members_as_percent_of_their_mean_size": 266.7}}}, {"quantity": "the classical barrier to capturing an electron, in eV, where the level is in the gap and the curves give one under 2.5", "methods_and_checks": ["DFT, in supercells of 120 to 224 sites, with the screened hybrid HSE06, r²SCAN with 1/ε∞ of exact exchange (DD-r²SCAN), the middle-range hybrid HISS and plain r²SCAN. Each has its own band edges and its own curves, along the line between the two charges' minima. A small v is a vacancy. These missed their lab check: half of 16 in HSE06 were 0.12 to 2.3 eV where the measured activation energy is under 0.09, so a high one doesn't show that the real capture is slow."], "members": [{"member": "(+1/0)", "note": "Its own record has further notes. HSE06's is over 2.5."}, {"member": "(0/-1)", "note": "-1 is never the stable charge. HSE06's, DD-r²SCAN's, HISS's and r²SCAN's rest on an extended curve.", "HSE06": 0.03, "DD-r²SCAN": 0.0, "HISS": 0.04, "r²SCAN": 0.09}, {"member": "(-1/-2)", "note": "-1 is never the stable charge. DD-r²SCAN's and HISS's rest on an extended curve.", "HSE06": 0.01, "DD-r²SCAN": 0.03, "HISS": 0.01, "r²SCAN": 0.02}], "agreement": {"margin": 0.03, "all methods": {"on_each_member's_sign": {"agree": 0, "disagree": 0}, "on_each_pair's_order": {"agree": 0, "disagree": 0}}, "DD-r²SCAN against HSE06": {"on_each_member's_sign": {"agree": 0, "disagree": 0}, "on_each_pair's_order": {"agree": 0, "disagree": 0}, "mean_difference": -0.005, "mean_absolute_difference_as_percent_of_the_mean_size": null, "mean_absolute_difference_in_changes_between_members_as_percent_of_their_mean_size": null}, "HISS against HSE06": {"on_each_member's_sign": {"agree": 0, "disagree": 0}, "on_each_pair's_order": {"agree": 0, "disagree": 0}, "mean_difference": 0.005, "mean_absolute_difference_as_percent_of_the_mean_size": null, "mean_absolute_difference_in_changes_between_members_as_percent_of_their_mean_size": null}, "r²SCAN against HSE06": {"on_each_member's_sign": {"agree": 0, "disagree": 0}, "on_each_pair's_order": {"agree": 0, "disagree": 0}, "mean_difference": 0.035, "mean_absolute_difference_as_percent_of_the_mean_size": null, "mean_absolute_difference_in_changes_between_members_as_percent_of_their_mean_size": null}}}, {"quantity": "the classical barrier to capturing a hole, in eV, where the level is in the gap and the curves give one under 2.5", "methods_and_checks": ["DFT, in supercells of 120 to 224 sites, with the screened hybrid HSE06, r²SCAN with 1/ε∞ of exact exchange (DD-r²SCAN), the middle-range hybrid HISS and plain r²SCAN. Each has its own band edges and its own curves, along the line between the two charges' minima. A small v is a vacancy. These missed their lab check: half of 16 in HSE06 were 0.12 to 2.3 eV where the measured activation energy is under 0.09, so a high one doesn't show that the real capture is slow."], "members": [{"member": "(+1/0)", "note": "Its own record has further notes. HSE06's, DD-r²SCAN's and HISS's rest on an extended curve.", "DD-r²SCAN": 0.05, "HISS": 0.06}, {"member": "(0/-1)", "note": "-1 is never the stable charge. HSE06's is over 2.5."}, {"member": "(-1/-2)", "note": "-1 is never the stable charge."}]}]}